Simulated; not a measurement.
{"title": "Sn dissolved in Pd₂Si", "series": ["Guests in Pd₂Si, between the sites", "Guests in Pd₂Si, on the Pd site", "Guests in Pd₂Si, on the Si site", "Sn in silicides, between the sites", "Sn in silicides, on a metal's site", "Sn in silicides, on a non-metal's site"], "method": "Plane-wave PAW DFT in our DFT code, in a neutral periodic cell of the ideal crystal, of fixed size, at 0 K, with no zero-point energy or spin–orbit coupling. The learned potential PET-OMat-S 1.0 proposed starting structures, and gives none of the values. r²SCAN relaxed them with quicker settings: a 2×2×2 k-mesh, a smearing of 0.2 eV, coarser grids, larger cores for a host's late metals, and plane waves that fade out around 390 eV. r²SCAN's energies are single points at those structures, on a 6×6×5 mesh (interpolated from a coarser one) with that cutoff at 390 eV and a search for lower electronic and magnetic states, and are extrapolated from a smearing of 0.1 eV to none. PBEsol, RPBE and optB86b-vdW gave single points on the coarse mesh, with spin only where r²SCAN has moments and with those structures stretched to each one's own lattice, and take r²SCAN's correction for the mesh.", "definitions": "A solution energy is that of putting one guest atom in the crystal, and is positive where that costs energy. The guest comes from white (β) Sn. A removed host atom goes to a reservoir at either of two limits. Each is where the host meets that pure element (face-centred cubic Pd; diamond-cubic Si) or, if that comes first, where the other element's vacancies cost nothing. Each method has its own limits, which are named as in r²SCAN. These are outer bounds, which ignore antisites, the host's other compounds and any that the guest would form. A relaxation volume is by how much the defect would swell the crystal at a fixed shape (which the bulk modulus also assumes), from the cell's pressure. The strain energy is roughly what that swelling would take off the solution energy, and hasn't been taken off. A route's highest saddle includes the making of any vacancy, and so is its activation energy in equilibrium, along its easiest direction. Routes and sites that aren't listed aren't compared, and may be lower.", "known_errors": "These solution energies haven't been checked against measurements. Interstitials' barriers in compounds haven't been checked against measurements. In compounds, activation energies were on average 51% off the measured ones, and 9 of 10 were too high. That misses our mark for the values. In tests, a final mesh 1.6 times as dense moved 9 solution energies by 0.03 eV on average (0.9% of their size, and 0.06 eV at most). Cells of twice the size moved 15 solution energies by 0.05 eV on average (1.4% of their size, and 0.19 eV at most). VASP in our DFT code's place moved 9 solution energies by 0.01 eV on average (0.3% of their size, and 0.03 eV at most).", "doubts": ["Some of these results are doubtful; see the notes after them."], "host": {"name": "Pd₂Si", "structure": "Fe₂P type", "space_group": "P-62m (189)", "r²SCAN lattice constants, Å": [6.468, 6.468, 3.505], "r²SCAN bulk modulus, GPa": 194, "supercell": "108 sites, at least 11.2 Å from their images", "formation energy, eV per atom": {"r²SCAN": -0.69, "PBEsol": -0.76, "RPBE": -0.66, "optB86b-vdW": -0.67}, "r²SCAN mean Bader charges, e": {"Pd": -0.39, "Si": 0.78}, "r²SCAN chemical potentials, in eV from the pure elements'": {"Pd-rich": {"Pd": 0.0, "Si": -2.08}, "Si-rich": {"Pd": -1.04, "Si": 0.0}}}, "sites": {"on the Pd site": {"solution energy, eV": {"against pure Pd": {"r²SCAN": 1.4, "PBEsol": 1.57, "RPBE": 1.26, "optB86b-vdW": 1.49}, "Pd-rich": {"r²SCAN": 1.4, "PBEsol": 1.57, "RPBE": 1.26, "optB86b-vdW": 1.49}, "Si-rich": {"r²SCAN": 0.36, "PBEsol": 0.42, "RPBE": 0.27, "optB86b-vdW": 0.48}}, "agreement": "r²SCAN, PBEsol, RPBE and optB86b-vdW put its value against pure Pd from 1.26 to 1.57 eV, a spread of 22% of r²SCAN's value.", "in r²SCAN": {"guest's nearest atoms' distances, Å": {"Pd": [2.63, 2.69, 2.72, 2.72, 2.75, 2.75, 3.28, 3.28], "Si": [2.91, 2.91, 3.35]}, "guest's Bader charge, e": 0.69, "guest's Bader volume, Å³": 17.8, "guest's moment, μB": 0.0, "relaxation volume, Å³": 14.9, "those distances in the perfect crystal, Å": {"Si": [2.55, 2.65, 2.65, 2.65, 2.65], "Pd": [2.82, 2.82, 2.85, 2.85, 2.85, 2.85]}, "guest's distance from the site, Å": 1.46, "largest move of a host atom, Å": 1.11, "strain energy of the fixed cell, eV": 0.09, "atoms around the guest (x y z from it, Å)": "Pd -1.42 -2.22 0.00; Pd 2.50 -0.99 0.00; Pd 1.65 1.28 -1.75; Pd 1.65 1.28 1.75; Pd -2.08 -0.09 -1.79; Pd -2.08 -0.09 1.79; Si 0.19 -0.50 2.86; Si 0.19 -0.50 -2.86; Pd 0.95 -2.59 -1.77; Pd 0.95 -2.59 1.77; Si -3.07 1.33 0.00", "each Wyckoff site's energy over the lowest, with the quicker settings, eV": [["3f", 1.39], ["3g", 0.0]]}}, "on the Si site": {"solution energy, eV": {"against pure Si": {"r²SCAN": 0.37, "PBEsol": 0.66, "RPBE": 0.42, "optB86b-vdW": 0.48}, "Pd-rich": {"r²SCAN": -1.71, "PBEsol": -1.63, "RPBE": -1.56, "optB86b-vdW": -1.54}, "Si-rich": {"r²SCAN": 0.37, "PBEsol": 0.66, "RPBE": 0.42, "optB86b-vdW": 0.48}}, "agreement": "r²SCAN, PBEsol, RPBE and optB86b-vdW put its value against pure Si from 0.37 to 0.66 eV, a spread of 78% of r²SCAN's value.", "in r²SCAN": {"guest's nearest atoms' distances, Å": {"Pd": [2.57, 2.57, 2.57, 2.79, 2.79, 2.79, 2.79, 2.79, 2.79]}, "guest's Bader charge, e": 0.76, "guest's Bader volume, Å³": 15.8, "guest's moment, μB": 0.0, "relaxation volume, Å³": 9.8, "those distances in the perfect crystal, Å": {"Pd": [2.41, 2.41, 2.41, 2.65, 2.65, 2.65, 2.65, 2.65, 2.65]}, "guest's distance from the site, Å": 0.0, "largest move of a host atom, Å": 0.17, "strain energy of the fixed cell, eV": 0.04, "atoms around the guest (x y z from it, Å)": "Pd 1.61 -2.00 0.00; Pd 0.92 2.40 0.00; Pd -2.54 -0.40 0.00; Pd -1.40 1.64 1.77; Pd -1.40 1.63 -1.77; Pd -0.72 -2.03 1.77; Pd -0.72 -2.03 -1.77; Pd 2.12 0.40 1.77; Pd 2.12 0.40 -1.77; Si 0.00 0.00 3.46; Si 0.00 0.00 -3.46", "each Wyckoff site's energy over the lowest, with the quicker settings, eV": [["2c", 0.0], ["1b", 0.96]]}}, "added, as an interstitial": {"solution energy, eV": {"r²SCAN": 0.58, "PBEsol": 0.74, "RPBE": 0.51, "optB86b-vdW": 0.7}, "agreement": "r²SCAN, PBEsol, RPBE and optB86b-vdW put it from 0.51 to 0.74 eV, a spread of 40% of r²SCAN's value.", "in r²SCAN": {"form": "The guest lies off the sites, 1.75 Å from the nearest. Empty or shared sites: Si (1.8 Å from the guest), Si (1.8 Å from the guest). An atom of Si (2.9 Å from the guest) lies off the sites, 2.35 Å from an atom of Pd. An atom of Si (2.9 Å from the guest) lies off the sites, 2.35 Å from an atom of Pd.", "guest's nearest atoms' distances, Å": {"Pd": [2.54, 2.54, 2.54, 2.87, 2.87, 2.87, 2.87, 2.87, 2.87], "Si": [2.92, 2.92]}, "guest's Bader charge, e": 0.72, "guest's Bader volume, Å³": 15.6, "guest's moment, μB": 0.0, "relaxation volume, Å³": 24.8, "atoms around the guest (x y z from it, Å)": "Pd 2.46 -0.61 0.00; Pd -0.71 2.43 0.00; Pd -1.76 -1.82 0.00; Pd 0.76 -2.12 -1.77; Pd 0.76 -2.12 1.77; Pd 1.45 1.72 -1.78; Pd 1.45 1.72 1.78; Pd -2.22 0.41 -1.78; Pd -2.22 0.41 1.78; Si 0.00 0.00 2.92; Si 0.00 0.00 -2.92", "strain energy of the fixed cell, eV": 0.24}}}, "compared": {"Pd-rich": {"lowest of these sites": {"r²SCAN": "Si site", "PBEsol": "Si site", "RPBE": "Si site", "optB86b-vdW": "Si site"}, "each route's highest saddle over the guest on its lowest site, eV": {"as an interstitial": {"r²SCAN": 5.14, "PBEsol": 5.29, "RPBE": 4.67, "optB86b-vdW": 5.01}, "by Pd vacancies": {"r²SCAN": 5.67, "PBEsol": 6.04, "RPBE": 5.15, "optB86b-vdW": 5.66}}, "lowest of these routes": {"r²SCAN": "as an interstitial", "PBEsol": "as an interstitial", "RPBE": "as an interstitial", "optB86b-vdW": "as an interstitial"}}, "Si-rich": {"lowest of these sites": {"r²SCAN": "Pd site", "PBEsol": "Pd site", "RPBE": "Pd site", "optB86b-vdW": "Pd site"}, "each route's highest saddle over the guest on its lowest site, eV": {"as an interstitial": {"r²SCAN": 3.07, "PBEsol": 3.24, "RPBE": 2.84, "optB86b-vdW": 2.99}, "by Pd vacancies": {"r²SCAN": 1.53, "PBEsol": 1.7, "RPBE": 1.34, "optB86b-vdW": 1.62}}, "lowest of these routes": {"r²SCAN": "by Pd vacancies", "PBEsol": "by Pd vacancies", "RPBE": "by Pd vacancies", "optB86b-vdW": "by Pd vacancies"}}}, "notes_on_the_results": {"doubts": ["With the quicker settings r²SCAN also found a structure 0.15 eV under the lowest interstitial, in which the defect has come apart or disordered the host. It isn't counted.", "The route as an interstitial has doubts, which its own record lists.", "The route by Pd vacancies has doubts, which its own record lists."]}, "run_times": ["r²SCAN relaxation of the perfect supercell, in our DFT code (108 atoms): 83 s on 16 vCPUs (AMD EPYC).", "r²SCAN single points at the full cutoff, on the fine mesh with a search for lower electronic states, and on the coarse mesh, in our DFT code, 8 runs (108 to 109 atoms): 27 to 36 s each on one H100.", "single points in PBEsol, RPBE, optB86b-vdW, in our DFT code, 4 runs (108 to 109 atoms): 10 to 31 s each on one H100.", "relaxations of a reference crystal or molecule in each functional, in our DFT code, 8 runs (1 to 9 atoms): 5 to 49 s each on 8 vCPUs (AMD EPYC, Intel Xeon).", "a search for single sites' forms with the learned potential PET-OMat-S 1.0, which only proposes structures, 2 runs (108 atoms): 129 to 145 s each on 4 vCPUs (AMD EPYC).", "r²SCAN relaxations of one site, in our DFT code, 2 runs (108 atoms): 205 to 471 s each on 8 vCPUs (AMD EPYC 9755).", "a search for forms and paths with the learned potential PET-OMat-S 1.0, which only proposes structures, 2 runs (109 atoms): 1,215 to 1,342 s each on 8 vCPUs (AMD EPYC).", "a stretch of the search for the lowest path, which is many r²SCAN relaxations and elastic bands, in our DFT code (109 atoms): 311 s on one H100."]}